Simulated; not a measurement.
{"formula": "CaTa2O3(PO4)2", "space_group": "C2/c", "property": "large polarons", "method": {"name": "r²SCAN, by Fröhlich's model and Feynman's solution of it, from the band masses, the Born charges and the vibrations at Γ", "program": "dft", "known_error": "In our tests on six simple semiconductors and halides, the electrons' coupling lay within 20% of the value that follows from measurements in five (listed by Devreese, arXiv:cond-mat/0004497) and was half of it in CuCl (whose measured phonon we took from memory), and holes, edges of d or f bands and compounds of Pb, Bi or Po weren't tested."}, "notes": ["Spin–orbit coupling is left out. Where an edge is made of the levels of Ta, other than s levels, it can change that carrier's mass severalfold, and the other values change with the mass.", "Masses are in electron masses, at the polar phonons' energy from each band edge, and α is the Fröhlich coupling. The model leaves out short-range forces, which can trap a carrier whatever its α.", "Here k is in the reciprocal vectors of the cell that is given.", "The remaining notes are on the crystal's structure and ground state.", "In a wide-gap oxide of Ti, V, Nb, Ta, Mo or W, the gap in r²SCAN is typically 0 to 15% below the measured edge of absorption, by our tests."], "values": {"electron_frohlich_coupling": null, "electron_polaron_binding_meV": null, "electron_polaron_mass_m_e": null, "hole_frohlich_coupling": 6.01, "hole_polaron_binding_meV": null, "hole_polaron_mass_m_e": null, "mean_longitudinal_polar_phonon_meV": 79}, "structure": {"cell": {"a": 14.969, "b": 10.793, "c": 5.225, "beta": 93.75}, "sites": [["Ca", "4e", 0, 0.1057, 0.25], ["Ta", "8f", 0.1245, 0.3795, 0.2329], ["P", "8f", 0.1482, 0.1671, 0.7431], ["O", "4e", 0, 0.3319, 0.25], ["O", "8f", 0.0841, 0.0689, 0.6352], ["O", "8f", 0.1117, 0.4756, 0.9268], ["O", "8f", 0.1199, 0.2154, 0.0045], ["O", "8f", 0.1502, 0.2743, 0.5491], ["O", "8f", 0.244, 0.1149, 0.7868]], "relaxed_in": "r²SCAN", "starting_structure": "a guess, made by putting other elements into another crystal's structure, and relaxing or resizing it with learned potentials"}, "ground_state": {"method": "r²SCAN", "program": "dft", "energy_above_hull_meV_per_atom": 0, "magnetic_order": "none"}, "notes_on_the_results": {"notes": ["ε∞ is 3.52 and ε₀ is 15.3, and 1/ε∞ − 1/ε₀, as a mean over directions, is 0.218. The longitudinal polar modes that screen most lie between 38 and 148 meV. One mean stands for them only roughly.", "Electrons, at the zone-boundary point k = (1, 0, 0): the conductivity mass is 2.0, and α uses ⟨√m⟩² = 3.4. Summed over the polar modes, α is 5.44, and with a mean phonon of 79 meV the length √(ħ/2mω) is 3.8 Å. The polaron is bound by 465 meV, and its mass is 29. With the band's anisotropy, the coupling adds to the polaron's mass, to first order, as α = 9.48 would in a round band. By direction and band, the masses run from about 0.58 to 19 or more, so one mass stands for them only roughly. The polaron's mass is unsure, since at so strong a coupling it rises steeply with any error in α, and the carrier may trap itself. Many carriers would lie further from the edge than the band was followed, so the conductivity mass and the polaron's mass are rough. None of these numbers for the electrons counts as a value, since in r²SCAN another valley at a point near k = (0.06, 0, −0.01), or a flat stretch of the band, lies within 0.05 eV of their edge, and the model leaves that out.", "Holes, at Γ: the conductivity mass is 4.8, and α uses ⟨√m⟩² = 4.0. Summed over the polar modes, α is 6.01, and with a mean phonon of 78 meV the length √(ħ/2mω) is 3.5 Å. The polaron is bound by 527 meV, and its mass is 42. With the band's anisotropy, the coupling adds to the polaron's mass, to first order, as α = 7.01 would in a round band. By direction and band, the masses run from about 1.6 to 8.3 or more, so one mass stands for them only roughly. The polaron's binding and mass count as no value, since so strongly coupled a carrier may well trap itself and hop, which a large polaron's model doesn't describe. Many carriers would lie further from the edge than the band was followed, so the conductivity mass and the polaron's mass are rough.", "Each band within 0.12 eV of an edge is calculated out to 0.4 Å⁻¹ from it, and interpolated smoothly between the calculated directions. The conductivity mass is from the carriers' mean squared speed in those bands, by Boltzmann's weights. Their kT is set to two fifths of the phonons' energy, so that a parabolic band's current would be carried at that energy.", "For the coupling and the range of masses, a band is taken as a parabola in each direction, which understates α and the polaron's mass where it flattens further out. Where it doesn't reach the phonons' energy, the parabola is fitted where it comes nearest to that, and is rough. In the coupling, a split-off band counts by its Boltzmann factor at 300 K, or is left out if it's over 0.04 eV away and flat in some direction. A polaron's mass is the conductivity mass times the factor that Feynman's whole solution gives for the ellipsoid that best fits its band."]}, "run_times": {"this_property": ["r²SCAN DFPT Γ-point phonons, permittivity and Born charges with their ground state (32 atoms, 30 k-points, further k-points of its own for the field's response): 99 s on 16 vCPUs (Intel Xeon).", "r²SCAN single point with band energies, 8 runs (32 atoms, 30 k-points): from 6 s (bands at 10 k-points) to 22 s (bands at 105 k-points) on 16 vCPUs, summing to 93 s.", "Together these used 51 vCPU-minutes."]}}